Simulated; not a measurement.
{"formula": "Ti8Cu3Zn", "space_group": "P4/mmm", "property": "optical response and colour of a metal", "method": {"name": "r²SCAN", "program": "dft", "known_error": "In our tests on 21 metals, its reflectance near 633 nm missed the measured one by 4 percentage points in the median, but by 19 to 28 in copper, TiN and AuAl₂, and in an earlier test by 38 in VN."}, "notes": ["The spectrum is that of independent particles, without local fields or spin–orbit coupling. The free electrons' damping isn't calculated, but taken as 0.1 eV. The transitions between bands are smeared by 0.1 eV, and their lifetimes, which would smooth peaks and dips, are left out.", "A reflectance is a flat surface's at normal incidence, and the colour is that of its mirror reflection in daylight. They and ε are means over polarisations. The film is free-standing and has that mean ε, and the sunlight is AM1.5G. The sphere is far smaller than the wavelength, and a value for a range is a mean over photon energy.", "r²SCAN puts the filled d bands of Cu too high, so any transitions from them begin too low, in a true metal by some tenths of an eV.", "The lowest plasmon is taken as the first energy at which ε₁ rises through zero with an ε₂ under 2, or under 5 if that zero is sharp. The strongest peak of energy loss can lie far higher. Over 8 eV ε₁ often grazes zero, so the plasmon can be many eV wide, and another zero could have counted. Its energy hasn't been tested against measurement."], "structure": {"cell": {"a": 2.931, "c": 21.538}, "sites": [["Ti", "2g", 0, 0, 0.1673], ["Ti", "2g", 0, 0, 0.3268], ["Ti", "2h", 0.5, 0.5, 0.0796], ["Ti", "2h", 0.5, 0.5, 0.4154], ["Cu", "1a", 0, 0, 0], ["Cu", "2h", 0.5, 0.5, 0.2476], ["Zn", "1b", 0, 0, 0.5]], "relaxed_in": "r²SCAN", "starting_structure": "a guess, made by putting other elements into another crystal's structure, and relaxing or resizing it with learned potentials"}, "values": {"unscreened_plasma_energy_of_free_electrons_eV": 2.84, "least_unscreened_plasma_energy_over_polarisations_eV": 2.1, "polarisation_of_plasmon_and_onset": "across c", "lowest_plasmon_eV": 15.53, "interband_onset_eV": null, "reflectance_percent": {"450 nm": 55, "550 nm": 61, "633 nm": 59, "650 nm": 59}, "permittivity_at_633_nm": {"ε1": 0.0, "ε2": 28}, "interband_ε2": {"0.5 eV": 60, "0.75 eV": 39, "1 eV": 36, "1.25 eV": 37, "1.5 eV": 30, "2 eV": 27, "3 eV": 11, "5 eV": 6.4}, "plasmonic_quality_−ε1/ε2_at_633_nm": 0.0, "colour_CIELAB": {"L*": 82, "a*": -4, "b*": 5, "C*": 6}, "sunlight_absorbed_by_an_opaque_piece_percent": 41, "daylight_through_a_10_nm_film_percent": 17, "width_of_hyperbolic_range_eV": 0.0, "absorption_of_a_small_sphere_in_water_um2_per_um3": {"400 to 700 nm": 15, "700 to 1350 nm": 4.0}, "mean_interband_ε2_from_800_to_2500_nm": 38}, "ground_state": {"method": "r²SCAN", "program": "dft", "energy_above_hull_meV_per_atom": 1, "magnetic_order": "none"}, "notes_on_the_results": {"notes": ["The free electrons' plasma energy is 2.84 eV (3.2 across c and 2.1 along c). The plasmon is given for light polarised across c, where the crystal conducts best. That polarisation's ε₁ first rises through zero at 0.62 eV, but with an ε₂ of 42 that is too damped to count as a plasmon. The lowest zero that is sharp, or has little loss, is the plasmon at 15.53 eV.", "Up to 8 eV, the mean ε₂ of the transitions between bands has local peaks of 15 at 3.7 eV and 8.5 at 5.9 eV. For light polarised across c, the ε₂ of the transitions between bands is already over 1 at 0.3 eV, the lowest energy that is looked at, so no onset is given. A clear window, in which it stays under 1 just above the plasmon, is looked for only where the plasmon lies under 5 eV.", "At 633 nm, by axis, ε is 2.0 + 31i across c and −4.1 + 21i along c.", "Between 0.5 and 5 eV, a small sphere of it in water absorbs with its most prominent peak at 3.02 eV, where its cross-section for each volume is 27 μm² per μm³ and ε is 0.67 + 9.6i for the polarisation that absorbs most. By 5 eV that cross-section has risen further, to 84. The sphere's plasmon needs ε₁ near −3.5 and a small ε₂.", "From 2.96 eV to 3.92 eV, ε₁ is negative for one polarisation and positive for another, and that is the widest of several such stretches. But to count as hyperbolic it has to be larger in size than ε₂ in both, and no such range is 0.05 eV wide. Within that stretch it comes nearest at 3.70 eV, where ε is −3.7 + 15i across c and 3.6 + 15i along c."]}, "run_times": {"this_property": ["r²SCAN single point with independent-particle optics (12 atoms, 324 k-points, 182 bands, k·p interpolation between the k-points): 3.4 min on 4 vCPUs (AMD EPYC)."]}}